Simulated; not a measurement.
{"material": "amorphous Hf₅₁Al₂₄Sr₁₆Ti₉ oxide", "family": "amorphous high-κ oxides", "design": {"base": "Hf", "second": "Al", "second_percent": 24, "third": "Sr", "third_percent": 16, "fourth": "Ti", "fourth_percent": 9, "nitrogen": 0}, "nominal_atomic_percent": {"Al": 8.82, "Hf": 18.75, "O": 63.24, "Sr": 5.88, "Ti": 3.31}, "method": "One cell of this glass, which learned potentials quenched from the melt and DFT then relaxed. One cell's values scatter about the glass's. Springs kept the hot anions from pairing. So fast a quench leaves more disorder than a real glass has, and the composition may really crystallise or unmix. VASP then calculated the cells in r²SCAN+rVV10 at one k-point, without spin. A cell counts as relaxed if no force is over 0.15 eV/Å. A learned potential proposes how the ions follow a strain or a field, and directions in which it slides are pinned. That can leave one cell's modulus a fifth too high. The moduli are Voigt's averages, an upper bound. Neighbours are counted within 1.32 times the cation's usual distance to its three nearest anions, and their means are over the cations. The mean bond length averages each kind of bond's median. The formation energy is from the elements' crystals and molecules, whose runs had their own cutoff and k-meshes, with no correction. The electrons' responses are plain r²SCAN's. The spectrum is of independent electrons on a finer mesh, with the empty bands raised by HSE06's shift. Tauc's line is fitted where α is 30,000 to 200,000 per cm, and no gap is given where it ends well below the cells' lowest transitions. The index is at 633 nm, from ε∞ in a finite field, with that spectrum's dispersion.", "check_against_measurements": {"summary": "Against measurements on dense films and bulk glasses of oxides and oxynitrides, this method's mean error, and its root-mean-square error in a change, were: density 1% low and 5% (45 cases); Young's modulus 18% low and 21% (29 cases); index 1% high and 3% (34 cases); dielectric constant κ 3% low and 37% (76 cases); Tauc gap 13% low and 23% (31 cases, and 1 with no value). Over amorphous materials of all sorts, they were 1% high and 2% for 50 bond lengths, and 1% high and 13% for 53 coordination numbers. No formation energy or thermal conductivity was compared.", "properties": {"density": {"bar": "met", "least_change_taken_as_resolved": "12%"}, "Young's modulus": {"bar": "missed, with an error in a change of 21% (23% among films), against a bar of 11% and 64% for predicting no change", "least_change_taken_as_resolved": "26%"}, "refractive index": {"bar": "missed, with an error in a change of 4.1% among films, against a bar of 3.5% and 19% for predicting no change", "least_change_taken_as_resolved": "7%"}, "dielectric constant κ": {"bar": "missed, with an error in a change of 37% (45% among films), against a bar of 15% and 90% for predicting no change", "least_change_taken_as_resolved": "57%"}, "Tauc gap": {"bar": "missed, with an error in a change of 23%, against a bar of 9% and 39% for predicting no change", "least_change_taken_as_resolved": "26%"}, "mean bond length": {"bar": "missed, with an error in a change of 2.7% among films, against a bar of 2% and 22% for predicting no change", "least_change_taken_as_resolved": "4%"}, "mean coordination number": {"bar": "missed, with an error in a change of 13% (15% among films), against a bar of 10% and 69% for predicting no change", "least_change_taken_as_resolved": "17%"}}}, "atoms_in_the_cell": {"Al": 8, "Hf": 19, "O": 64, "Sr": 6, "Ti": 4}, "density_g_per_cm3": 7.139, "youngs_modulus_gpa": 119.037, "mean_coordination": 6.243, "mean_bond_length_angstrom": 2.16, "formation_energy_ev_per_atom": -3.548, "bulk_modulus_gpa": 113.178, "shear_modulus_gpa": 44.93, "failures": [], "structure_from_the_learned_potential": {"cubic_cell_side_angstrom": 10.778, "positions_angstrom": {"Al": [[6.983, 0.641, 4.925], [1.944, 3.778, 10.693], [4.736, 4.218, 1.687], [9.671, 3.934, 3.573], [5.551, 6.623, 0.688], [0.433, 1.564, 1.365], [8.647, 0.446, 7.278], [0.946, 5.171, 7.645]], "Hf": [[0.446, 2.382, 5.466], [7.904, 0.202, 10.725], [5.326, 4.347, 9.506], [1.757, 3.888, 2.937], [0.336, 6.367, 0.037], [4.228, 2.21, 4.197], [4.714, 8.694, 5.342], [2.959, 7.296, 2.32], [8.692, 3.364, 10.356], [0.122, 1.969, 8.645], [8.375, 5.893, 1.849], [5.404, 0.479, 7.844], [5.882, 8.979, 2.4], [9.589, 0.396, 3.65], [7.107, 2.671, 2.553], [2.168, 10.235, 3.605], [1.99, 10.167, 7.359], [10.487, 9.215, 1.416], [3.133, 2.686, 7.647]], "O": [[4.465, 7.477, 7.163], [4.298, 1.632, 6.33], [2.272, 6.798, 0.59], [0.723, 8.493, 10.521], [9.164, 5.702, 3.676], [7.691, 6.335, 7.397], [1.378, 8.483, 2.933], [5.226, 2.503, 1.984], [0.638, 0.362, 4.677], [9.087, 2.767, 4.754], [2.877, 9.62, 5.565], [5.844, 9.551, 6.809], [9.088, 9.347, 10.561], [7.726, 0.916, 3.219], [9.732, 3.81, 8.601], [1.362, 5.206, 9.371], [9.642, 0.399, 1.477], [5.286, 6.421, 9.715], [9.957, 1.569, 6.88], [2.046, 2.487, 1.297], [3.974, 8.927, 3.271], [3.816, 3.993, 3.252], [3.86, 6.797, 4.733], [7.04, 1.182, 6.803], [7.44, 2.099, 0.557], [6.982, 7.36, 1.515], [9.938, 7.17, 1.521], [4.755, 2.243, 8.936], [6.194, 4.789, 0.662], [1.171, 3.52, 7.129], [10.22, 5.772, 6.934], [5.311, 4.902, 5.607], [6.013, 10.034, 4.293], [6.436, 10.558, 9.377], [2.31, 2.627, 4.673], [8.782, 3.794, 1.954], [0.407, 4.263, 4.466], [6.408, 10.39, 1.244], [4.654, 6.023, 2.182], [9.027, 5.339, 10.675], [2.065, 2.491, 9.396], [2.093, 6.045, 6.645], [0.858, 4.648, 1.11], [4.001, 4.551, 7.875], [6.677, 4.677, 3.223], [6.276, 7.466, 4.249], [9.869, 7.108, 9.16], [8.794, 1.226, 9.094], [3.752, 4.109, 0.166], [3.577, 10.276, 8.498], [1.251, 10.735, 1.77], [9.557, 9.228, 3.306], [6.222, 2.259, 4.526], [0.022, 2.336, 2.957], [8.568, 10.659, 5.4], [0.518, 10.72, 8.894], [0.971, 8.499, 7.721], [8.931, 9.486, 7.772], [1.966, 5.838, 3.161], [1.684, 1.295, 7.014], [7.197, 3.998, 8.961], [10.518, 2.385, 10.683], [4.608, 8.205, 0.904], [3.622, 0.711, 3.122]], "Sr": [[8.297, 8.248, 5.47], [6.776, 8.19, 8.683], [3.922, 1.05, 0.489], [7.385, 3.656, 6.342], [3.155, 7.795, 9.431], [0.53, 6.697, 4.765]], "Ti": [[3.883, 5.952, 6.475], [10.379, 9.001, 8.95], [5.456, 5.796, 4.033], [9.032, 5.669, 8.337]]}}, "structure_relaxed_by_dft": {"cubic_cell_side_angstrom": 10.755, "positions_angstrom": {"Al": [[6.975, 0.636, 4.916], [1.945, 3.775, 10.674], [4.74, 4.212, 1.679], [9.658, 3.907, 3.559], [5.536, 6.62, 0.681], [0.445, 1.56, 1.362], [8.633, 0.453, 7.273], [0.928, 5.165, 7.619]], "Hf": [[0.468, 2.37, 5.464], [7.891, 0.206, 10.699], [5.315, 4.334, 9.482], [1.77, 3.879, 2.938], [0.317, 6.345, 0.042], [4.237, 2.204, 4.188], [4.697, 8.668, 5.328], [2.944, 7.283, 2.302], [8.678, 3.356, 10.336], [0.135, 1.984, 8.627], [8.335, 5.871, 1.849], [5.389, 0.469, 7.814], [5.863, 8.967, 2.398], [9.569, 0.421, 3.646], [7.1, 2.652, 2.547], [2.172, 10.207, 3.6], [1.974, 10.139, 7.349], [10.458, 9.186, 1.432], [3.134, 2.69, 7.628]], "O": [[4.442, 7.46, 7.14], [4.304, 1.628, 6.312], [2.261, 6.766, 0.578], [0.714, 8.464, 10.507], [9.124, 5.661, 3.681], [7.662, 6.352, 7.357], [1.364, 8.465, 2.916], [5.216, 2.499, 1.984], [0.645, 0.359, 4.672], [9.073, 2.704, 4.716], [2.872, 9.61, 5.558], [5.842, 9.516, 6.798], [9.062, 9.317, 10.554], [7.695, 0.886, 3.202], [9.729, 3.811, 8.59], [1.347, 5.201, 9.343], [9.627, 0.408, 1.481], [5.273, 6.413, 9.691], [9.94, 1.576, 6.869], [2.057, 2.483, 1.301], [3.953, 8.907, 3.265], [3.835, 4.004, 3.255], [3.84, 6.781, 4.711], [7.026, 1.184, 6.793], [7.423, 2.096, 0.552], [6.966, 7.359, 1.503], [9.916, 7.14, 1.542], [4.762, 2.252, 8.909], [6.204, 4.786, 0.658], [1.172, 3.517, 7.116], [10.174, 5.755, 6.903], [5.299, 4.882, 5.597], [5.977, 10.022, 4.291], [6.431, 10.544, 9.35], [2.334, 2.636, 4.681], [8.768, 3.77, 1.951], [0.407, 4.249, 4.461], [6.388, 10.375, 1.234], [4.641, 6.014, 2.158], [9.01, 5.325, 10.676], [2.074, 2.493, 9.378], [2.068, 6.027, 6.606], [0.857, 4.636, 1.114], [3.99, 4.558, 7.863], [6.66, 4.67, 3.199], [6.242, 7.454, 4.229], [9.821, 7.091, 9.139], [8.777, 1.239, 9.079], [3.752, 4.116, 0.164], [3.567, 10.255, 8.479], [1.252, 10.708, 1.764], [9.532, 9.21, 3.308], [6.232, 2.265, 4.525], [0.041, 2.336, 2.951], [8.552, 10.637, 5.4], [0.509, 10.691, 8.862], [0.974, 8.455, 7.721], [8.905, 9.475, 7.773], [1.963, 5.825, 3.155], [1.693, 1.299, 7.003], [7.2, 4.018, 8.929], [10.51, 2.384, 10.666], [4.584, 8.195, 0.903], [3.616, 0.711, 3.112]], "Sr": [[8.255, 8.226, 5.478], [6.77, 8.18, 8.698], [3.929, 1.028, 0.488], [7.385, 3.642, 6.322], [3.133, 7.747, 9.391], [0.493, 6.692, 4.722]], "Ti": [[3.857, 5.94, 6.443], [10.354, 8.981, 8.944], [5.428, 5.77, 4.018], [8.993, 5.658, 8.304]]}}, "run_times": ["melt and quench on the learned potential PET-MAD-S 1.6 (with VASP's single points, to correct its pressure), 6 runs (98 to 103 atoms): 4,542 to 9,160 s each on 4 vCPUs (AMD EPYC, Intel Xeon).", "r²SCAN+rVV10 relaxation in VASP, 6 runs (98 to 103 atoms): 300 to 885 s each on 16 vCPUs (AMD EPYC, Intel Xeon).", "r²SCAN response to a field in VASP, 4 runs (98 to 103 atoms): 699 to 2,618 s each on 16 vCPUs (AMD EPYC, Intel Xeon).", "r²SCAN+rVV10 force constants in VASP, 4 runs (98 to 103 atoms): 617 to 1,974 s each on 16 vCPUs (AMD EPYC, Intel Xeon).", "r²SCAN+rVV10 elastic constants in VASP, 6 runs (98 to 103 atoms): 736 to 2,396 s each on 16 vCPUs (AMD EPYC, Intel Xeon).", "HSE06 levels in VASP, 4 runs (98 to 103 atoms): 155 to 328 s each on 16 vCPUs (AMD EPYC, Intel Xeon).", "r²SCAN optical spectrum in VASP, 4 runs (98 to 103 atoms): 483 to 998 s each on 16 vCPUs (AMD EPYC, Intel Xeon)."]}